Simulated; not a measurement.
{"material": "amorphous Nb₅₁Ta₁₇Ti₁₂Te₂₀ oxide", "family": "optical oxide films and glasses", "design": {"base": "Nb", "second": "Ti", "second_percent": 12, "third": "Te", "third_percent": 20, "fourth": "Ta", "fourth_percent": 17}, "nominal_atomic_percent": {"Nb": 15.27, "O": 70.06, "Ta": 5.09, "Te": 5.99, "Ti": 3.59}, "method": "The learned potential PET-MAD-S 1.6 cooled 6 melts of about 98 atoms (starting temperature 3100 to 3900 K) at 68 to 86 K/ps, with its pressure corrected to DFT's, to 45% of their starting temperature, and then to 300 K in a few ps. r²SCAN+rVV10 then relaxed each glass's atoms and volume at 0 K. Springs kept the hot anions from pairing. So fast a quench leaves more disorder than a real glass has, and the composition may really crystallise or unmix. VASP then calculated the cells in r²SCAN+rVV10 at one k-point, without spin. A cell counts as relaxed if no force is over 0.15 eV/Å. A learned potential proposes how the ions follow a strain or a field, and directions in which it slides are pinned. That can leave one cell's modulus a fifth too high. The moduli are Voigt's averages, an upper bound. Neighbours are counted within 1.32 times the cation's usual distance to its three nearest anions, and their means are over the cations. The mean bond length averages each kind of bond's median. The formation energy is from the elements' crystals and molecules, whose runs had their own cutoff and k-meshes, with no correction. The electrons' responses are plain r²SCAN's. The spectrum is of independent electrons on a finer mesh, with the empty bands raised by HSE06's shift. Tauc's line is fitted where α is 30,000 to 200,000 per cm, and no gap is given where it ends well below the cells' lowest transitions. The index is at 633 nm, from ε∞ in a finite field, with that spectrum's dispersion.", "check_against_measurements": {"summary": "Against measurements on dense films and bulk glasses of oxides and oxynitrides, this method's mean error, and its root-mean-square error in a change, were: density 1% low and 5% (45 cases); Young's modulus 18% low and 21% (29 cases); index 1% high and 3% (34 cases); dielectric constant κ 3% low and 37% (76 cases); Tauc gap 13% low and 23% (31 cases, and 1 with no value). Over amorphous materials of all sorts, they were 1% high and 2% for 50 bond lengths, and 1% high and 13% for 53 coordination numbers. No formation energy or thermal conductivity was compared.", "properties": {"density": {"bar": "met", "least_change_taken_as_resolved": "12%"}, "Young's modulus": {"bar": "missed, with an error in a change of 21% (23% among films), against a bar of 11% and 64% for predicting no change", "least_change_taken_as_resolved": "26%"}, "refractive index": {"bar": "missed, with an error in a change of 4.1% among films, against a bar of 3.5% and 19% for predicting no change", "least_change_taken_as_resolved": "7%"}, "dielectric constant κ": {"bar": "missed, with an error in a change of 37% (45% among films), against a bar of 15% and 90% for predicting no change", "least_change_taken_as_resolved": "57%"}, "Tauc gap": {"bar": "missed, with an error in a change of 23%, against a bar of 9% and 39% for predicting no change", "least_change_taken_as_resolved": "26%"}, "mean bond length": {"bar": "missed, with an error in a change of 2.7% among films, against a bar of 2% and 22% for predicting no change", "least_change_taken_as_resolved": "4%"}, "mean coordination number": {"bar": "missed, with an error in a change of 13% (15% among films), against a bar of 10% and 69% for predicting no change", "least_change_taken_as_resolved": "17%"}}}, "density_g_per_cm3": {"mean": 5.118, "standard_error": 0.058, "cells": 6}, "youngs_modulus_gpa": {"mean": 75.283, "standard_error": 4.537, "cells": 5}, "refractive_index": {"mean": 2.18, "standard_error": 0.007, "cells": 4}, "static_dielectric_constant": {"mean": 22.989, "standard_error": 0.917, "cells": 4}, "tauc_gap_ev": {"mean": 3.842, "standard_error": 0.045, "cells": 4}, "mean_coordination": {"mean": 5.328, "standard_error": 0.042, "cells": 6}, "mean_bond_length_angstrom": {"mean": 1.954, "standard_error": 0.006, "cells": 6}, "formation_energy_ev_per_atom": {"mean": -2.606, "standard_error": 0.004, "cells": 6}, "reuss_lower_bound_on_youngs_modulus_gpa": 69.248, "neighbours": {"Nb": {"O": {"number": 5.711, "median_distance_angstrom": 1.966}}, "O": {"Nb": {"number": 1.242, "median_distance_angstrom": 1.966}, "Ta": {"number": 0.43, "median_distance_angstrom": 1.975}, "Te": {"number": 0.338, "median_distance_angstrom": 1.931}, "Ti": {"number": 0.268, "median_distance_angstrom": 1.898}}, "Ta": {"O": {"number": 5.933, "median_distance_angstrom": 1.975}}, "Te": {"O": {"number": 3.889, "median_distance_angstrom": 1.931}}, "Ti": {"O": {"number": 5.286, "median_distance_angstrom": 1.898}}}, "spectrum": {"note": "Near and below the gap it includes the defect states that so fast a quench leaves.", "photon_energy_ev": [2.8, 3.3, 3.8, 4.3, 4.8, 5.3, 5.8, 6.3, 6.8], "epsilon_2": [0.0, 0.0, 0.024, 0.491, 1.692, 3.949, 5.592, 5.919, 5.787]}, "notes_on_the_results": {"remarks": ["Cell 6 gave no elastic constants. They came out unstable, which this method's noise can cause.", "HSE06's highest filled and lowest empty levels at Γ, which may be a defect's, lie 4.10, 3.72, 4.00, 3.71 eV apart in the cells. It puts the six levels on each side of the gap 1.01 eV further apart, on average, than r²SCAN does.", "Tauc's line is fitted to the cells' mean r²SCAN spectrum of independent electrons, raised by that much, where α is 30,000 to 200,000 cm⁻¹. α first reaches 10,000 cm⁻¹ at 4.05 eV and 100,000 cm⁻¹ at 4.65 eV.", "The cells' own indices are 2.167, 2.172, 2.183, 2.198, and those cells' mean density is 5.074 g/cm³."]}, "run_times": ["melt and quench on the learned potential PET-MAD-S 1.6 (with VASP's single points, to correct its pressure), 6 runs (97 to 100 atoms): 7,082 to 8,133 s each on 4 vCPUs (AMD EPYC).", "r²SCAN+rVV10 relaxation in VASP, 6 runs (97 to 100 atoms): 943 to 3,061 s each on 16 vCPUs (AMD EPYC, Intel Xeon).", "r²SCAN response to a field in VASP, 4 runs (97 to 100 atoms): 1,765 to 4,827 s each on 16 vCPUs (AMD EPYC, Intel Xeon).", "r²SCAN+rVV10 force constants in VASP, 4 runs (97 to 100 atoms): 834 to 1,052 s each on 16 vCPUs (AMD EPYC, Intel Xeon).", "r²SCAN+rVV10 elastic constants in VASP, 5 runs (97 to 100 atoms): 906 to 2,250 s each on 16 vCPUs (AMD EPYC, Intel Xeon).", "HSE06 levels in VASP, 4 runs (97 to 100 atoms): 208 to 452 s each on 16 vCPUs (AMD EPYC, Intel Xeon).", "r²SCAN optical spectrum in VASP, 4 runs (97 to 100 atoms): 889 to 1,093 s each on 16 vCPUs (AMD EPYC, Intel Xeon).", "r²SCAN response to a field in VASP (again, by damped steps, as the Born charges had missed their sum rule), 2 runs (97 to 100 atoms): 2,874 to 5,228 s each on 16 vCPUs (Intel Xeon).", "r²SCAN+rVV10 elastic constants in VASP, with no result: 922 s on 16 vCPUs (AMD EPYC)."]}